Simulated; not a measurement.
{"formula": "C8H8NO9Pr", "space_group": "P-1", "property": "surface energy and band edges", "of": {"face": "(1 -1 0)", "termination": "half a plane of O, with C at 1.20 Å, half a plane of H at 1.37 Å, H at 1.75 Å, HO at 1.97 Å, 2 H at 2.08 Å, CO at 2.20 Å, C at 2.37 Å, CHO2 (out of CHO3) at 2.60 Å and CH at 2.91 Å beneath it as cut"}, "method": {"name": "r²SCAN+rVV10 on a slab", "program": "our DFT code"}, "notes": ["The cut isn't flat, but goes round some atoms.", "The cut breaks 2.4 Pr–O (2.58 Å) and 1.2 C–C (1.54 Å) bonds per nm², besides 7.1 H···O (1.87 to 2.03 Å) hydrogen bonds, for the two new faces together.", "The slab is bare and stoichiometric. A learned potential (PET-OMat) chose its cut and starting positions, from which r²SCAN+rVV10 relaxed it, with its middle held.", "The remaining notes are on the crystal's structure and ground state.", "Pr is calculated as trivalent, with its 4f electrons held in the core, so their moment and levels are left out. Its PAW file is pslibrary's, regenerated with an added f projector that was set by agreement with VASP.", "Pr's filled 4f level can really lie above the anions' bands, and narrow the gap greatly.", "The gap in r²SCAN+rVV10 is usually too narrow, unless a real 4f level lies inside it."], "caution": "Some of these results are doubtful; see the notes after them.", "values": {"surface_energy_J_per_m2": null, "ionisation_energy_eV": null, "electron_affinity_eV": null}, "structure": {"cell": {"a": 7.444, "b": 8.434, "c": 9.337, "alpha": 110.63, "beta": 103.9, "gamma": 100.37}, "sites": [["N", "2i", 0.1812, 0.4734, 0.3732], ["H", "2i", 0.0757, 0.3269, 0.9313], ["H", "2i", 0.059, 0.1601, 0.7806], ["H", "2i", 0.0118, 0.1335, 0.5266], ["H", "2i", 0.0983, 1.0941, -0.0007], ["H", "2i", 0.2319, 0.567, 0.334], ["H", "2i", 0.308, 0.1886, 0.0996], ["H", "2i", 0.315, 0.3819, 0.6954], ["H", "2i", 0.4109, 0.6078, 0.5856], ["Pr", "2i", 0.3471, 0.8475, 0.1085], ["C", "2i", 0.0119, 0.341, 0.2731], ["C", "2i", 0.0495, 0.785, 0.6652], ["C", "2i", 0.0616, 0.2308, 0.4833], ["C", "2i", 0.236, 0.9263, 0.7526], ["C", "2i", 0.2301, 0.37, 0.579], ["C", "2i", 0.2858, 0.4915, 0.5205], ["C", "2i", 0.4287, 0.4532, 0.0305], ["C", "2i", 0.4846, 0.905, 0.4952], ["O", "2i", 0.0098, 0.7907, 0.1462], ["O", "2i", 0.0707, 0.6588, 0.8606], ["O", "2i", 0.1988, 0.0932, 0.0871], ["O", "2i", 0.265, 0.0591, 0.7188], ["O", "2i", 0.2963, 0.5189, 0.0586], ["O", "2i", 0.3673, 0.9086, 0.8565], ["O", "2i", 0.3896, 0.7812, 0.358], ["O", "2i", 0.4584, 0.3175, 0.0461], ["O", "2i", 0.4444, 0.1111, 0.3768]], "relaxed_in": "r²SCAN+rVV10", "starting_structure": "a measured one from the Crystallography Open Database", "slab": {"atoms": 108, "thickness_A": 12.1, "surface_cell": {"a": 9.34, "b": 10.11, "gamma": 116.9}}}, "ground_state": {"method": "r²SCAN+rVV10", "program": "our DFT code", "energy_above_hull_meV_per_atom": 119, "magnetic_order_without_4f_moments": "none"}, "notes_on_the_results": {"notes": ["More than 3.5 Å below the face, neighbouring atoms move 0.5 Å against each other as the slab relaxes, so it may no longer be a piece of this crystal. So its figures are unreliable, and none is given as a value.", "The remaining notes are on the crystal's structure and ground state.", "The crystal's relaxation moved far from the starting structure."], "on_the_method": {"known_error": "None applies, since it gives no value."}}, "run_times": {"this_property": ["The learned potential PET-OMat, first guess at the structure, which DFT may not use (54 atoms): 21 s on 4 vCPUs (Intel Xeon).", "The learned potential PET-OMat, screening and relaxations of candidate slabs, 4 runs: from 8.7 min (at most 128 atoms, 1 face) to 37 min (at most 200 atoms, 8 faces) on 16 vCPUs (AMD EPYC), summing to 71 min.", "Our DFT code, r²SCAN+rVV10 relaxation in a fixed cell, 9 runs (cell with vacuum): from 39 s (108 atoms, 16 k-points, 2 steps) to 3.9 min (108 atoms, 20 k-points, 27 steps) on 16 vCPUs, summing to 14 min.", "Our DFT code, r²SCAN+rVV10 single point, 9 runs: from 13 s (108 atoms, 6 k-points, cell with vacuum) to 6.5 min (108 atoms, 36 k-points, cell with vacuum) on 16 vCPUs, summing to 18 min.", "Our DFT code, HSE06 single point with band energies (54 atoms, 3×3×3 k-mesh, bands at 3 k-points): 4.3 min on 32 vCPUs (AMD EPYC).", "Our DFT code, r²SCAN+rVV10 single point with band energies, 2 runs (54 atoms, bands at 1 k-point): 8 s (3×3×3 k-mesh) and 9 s (18 k-points) on 16 vCPUs (AMD EPYC).", "Our DFT code, HSE06 single point (108 atoms, 6 k-points, cell with vacuum): 49 min on 16 vCPUs (AMD EPYC).", "Together these used 43 vCPU-hours.", "These runs were for 4 cuts of its faces together."]}}